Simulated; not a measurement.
{"formula": "Ag3BiSe3", "space_group": "R3c", "property": "electric field gradients and quadrupole couplings", "method": {"name": "r²SCAN+rVV10", "program": "dft", "known_error": "In our tests on 74 crystals, 83 quadrupole couplings of various elements lay typically 10% from the measured ones, and within 25% four times in five, though small ones can be far off."}, "notes": ["The gradients are for atoms at rest. Vzz is the tensor's principal value of largest size. A coupling is the size of eQVzz/h, for the isotope's tabulated quadrupole moment Q (Stone, IAEA, INDC(NDS)-0833, 2021, and for Bi arXiv:2503.19488). The gradients are calculated with harder PAW data than usual, which can change the gradients at elements other than Bi by about a tenth.", "Spin–orbit coupling is left out, which can move the gradients at and beside Bi. In our tests it moved some heavy elements' by next to nothing, and Bi's in Bi₂Se₃ by over half.", "The remaining notes are on the crystal's structure and ground state.", "r²SCAN+rVV10 puts Cu's and Ag's filled d levels too high, so such a compound's gap is typically 0.6 to 1.1 eV too narrow, and can close.", "With spin–orbit coupling a gap in r²SCAN+rVV10 is usually too narrow, so it needn't be nearer the real one than the gap without."], "structure": {"cell": {"a": 11.774, "c": 8.393}, "sites": [["Ag", "18b", 0.029, 0.3995, 0], ["Bi", "6a", 0, 0, 0.1716], ["Se", "18b", 0.2065, 0.4448, 0.6548]], "relaxed_in": "r²SCAN+rVV10", "starting_structure": "a calculated one, made by putting other elements into a structure from the Materials Project or the Crystallography Open Database and relaxing it with the learned potential PET-OMat"}, "values": {"sites": {"Ag": {"Vzz_1e21_V_per_m2": -12.5, "asymmetry": 0.68}, "Bi": {"Vzz_1e21_V_per_m2": -17.8, "asymmetry": 0.0, "Vzz_axis": "along c", "isotope": "209Bi", "quadrupole_coupling_size_MHz": 181, "highest_NQR_line_MHz": 30.2}, "Se": {"Vzz_1e21_V_per_m2": 15.4, "asymmetry": 0.5}}}, "ground_state": {"method": "r²SCAN+rVV10", "program": "dft", "energy_above_hull_meV_per_atom": 46, "magnetic_order": "none"}, "notes_on_the_results": {"notes": ["By Löwdin's projections, Bi's p orbital along the axis of Vzz holds 0.86 electrons, and the two across it 0.79 each on average. These counts move charge from anions to cations, so they compare only between sites with like neighbours, and to about 0.03 electron. In our tests an imbalance of under 0.2 electron followed the gradient poorly."]}, "run_times": {"this_property": ["r²SCAN+rVV10 single point with electric field gradients (14 atoms, 5×5×5 k-mesh, 800 eV cutoff): 1.8 min on 4 vCPUs (AMD EPYC).", "r²SCAN+rVV10 single point (14 atoms, 5×5×5 k-mesh): 45 s on 4 vCPUs (AMD EPYC).", "Together these used 10 vCPU-minutes."]}}